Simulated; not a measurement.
{"material": "amorphous SiO₂/largely crystalline HfO₂ with an oxide layer of 75% Y and 25% Sc", "family": "dipole layers between amorphous silica and largely crystalline hafnia", "design": {"dopant": "Y", "codopant": "Sc", "share": 25}, "added_cations_1e14_per_cm2": {"Sc": 1.81, "Y": 5.44}, "method": "Learned potentials made this structure. NEP89 quenched the two films, and PET-MAD relaxed them, and then, with every mass set to 25 u, melted the middle of the stack at 5000 K, held it at 3200 K for 4.5 ps, cooled it to 1400 K in 9 ps and then to 100 K, and relaxed it. r²SCAN at 500 eV (PAW, Γ point, dipole correction) then relaxed it for up to 12 steps, towards 0.12 eV/Å. Atoms tagged 0 stayed where the potentials put them, and those tagged 2 moved as one body. The undoped stacks' and crystalline oxides' values were calculated beforehand in the DFT code, with the same PAW files. A threshold shift is the vacuum step of a blank, which is the same stack with a layer of HfO₂, less this stack's.", "check_against_measurements": "This method missed its check: for six elements, differences between mean shifts were 0.32 V off, where 0.25 was allowed and predicting no change gives 0.44. That supports a large change's direction, and not its size. The other quantities are unchecked. Measured with Sc alone, in other stacks: −0.05 V for a whole film of its oxide, with fixed charge taken out (Adachi et al., ECS Transactions 11(4), 157, 2007). Measured with Y alone, in other stacks: −0.14 V for 0.1 nm of its oxide, and −0.22 V for 0.7 nm (Zheng et al., IEEE Transactions on Electron Devices, 2022).", "limits": "There is no silicon channel, gate metal or fixed charge, and the layer was put at the interface by hand. The potentials have no explicit long-range electrostatics. PET-MAD's energies favour large dipoles more than r²SCAN's do, so it probably exaggerates differences between layers. The slab's free faces can set its gap. The melt's height is fixed by an assumed volume for each oxide, which the added thickness mostly repeats.", "note": "This is one small glass. Its step scatters from glass to glass by 0.6 to 1.2 V, depending on the layer, so only the mean of many is a prediction. A state's shares are as the DFT code divides it among the atoms, and another division would give other shares.", "zero_of_the_shifts": "The blank only adds HfO₂ to HfO₂, which should shift nothing, yet its vacuum step lies 0.26 ± 0.05 V from that of the stack with no layer, for an unknown cause. So the zero of these shifts is unsure by about that much, and those from the blank were mostly more negative than the measured ones.", "threshold_shift_of_all_cells_V": {"mean": -0.371, "standard_error": 0.071, "cells": 128, "mean_from_the_stack_with_no_layer": -0.106}, "r2SCAN": {"vacuum_step_hafnia_less_silica_eV": -0.913, "slab_gap_eV": 4.325, "highest_filled_state_shares": {"O": 0.95, "Si": 0.0, "Hf": 0.04, "Y": 0.0, "Sc": 0.0}, "lowest_empty_state_shares": {"O": 0.6, "Si": 0.08, "Hf": 0.12, "Y": 0.14, "Sc": 0.05}, "threshold_shift_V": -0.233, "largest_force_left_eV_per_angstrom": 0.099, "dopants": {"Sc": {"effective_coordination_number": 5.62, "oxygen_bond_angstrom": 2.09, "share_of_its_oxygens_on_Si": 0.5, "share_of_its_oxygens_on_Hf": 0.8}, "Y": {"effective_coordination_number": 4.49, "oxygen_bond_angstrom": 2.203, "share_of_its_oxygens_on_Si": 0.75, "share_of_its_oxygens_on_Hf": 0.2}}, "Si_O_Si_bridges": 38, "oxygens_on_one_Si": 20, "O_O_bonds": 0}, "structure_from_the_learned_potentials": {"cell_angstrom": [10.5, 10.5, 29.0], "elements": "O O O O O O O O O Si O O Si Si O Si Si Si O O O O O O O Si O O O O O Si O O O O O O O O O O Si Si Si O Si O O O Si O O O Si Si O O Si Si Si O Si O Si Si O O Si O Si Si O Hf O O Hf Hf Hf O O Hf Hf O O O O Hf O O O O Hf Hf Hf Hf Hf O O O O Hf Hf O O O Hf O Hf O O O Hf Hf O O Hf O O Hf O Hf O O O Hf Hf O O O O O O Hf O O O O O O O O O O O O Y Sc O Y O O Y Y O O Y O O Y O O Sc O", "tags": "01101110110101000101001000100111001000011100110111111101000100000100111121112212122111121122111111222112222212221121222222121221111122122212111111111111111111111111", "positions_angstrom": [[2.528, 2.356, 7.743], [2.648, 9.72, 9.631], [8.691, 0.059, 10.542], [9.384, 2.866, 5.47], [3.317, 2.627, 12.826], [0.101, 4.248, 12.312], [9.204, 2.531, 11.251], [5.701, 1.542, 8.129], [4.933, 4.148, 14.415], [1.726, 8.343, 9.802], [9.777, 0.232, 5.74], [2.181, 7.622, 11.147], [1.121, 2.605, 8.517], [1.026, 0.524, 14.952], [4.651, 5.591, 5.201], [5.046, 5.304, 8.355], [5.757, 1.38, 6.516], [9.091, 9.231, 9.684], [10.267, 6.33, 7.556], [2.523, 1.03, 15.382], [6.161, 8.542, 7.858], [0.676, 4.146, 8.361], [3.763, 10.01, 12.027], [8.3, 8.687, 6.189], [2.06, 7.514, 8.341], [2.782, 2.344, 6.125], [4.358, 1.284, 10.194], [6.246, 7.569, 5.415], [6.214, 5.723, 7.323], [8.31, 5.516, 17.981], [0.065, 8.631, 10.166], [9.221, 4.214, 11.341], [2.756, 3.814, 5.437], [6.211, 10.37, 6.041], [6.839, 2.118, 10.352], [10.495, 1.789, 7.676], [9.468, 9.701, 8.195], [2.093, 6.323, 6.032], [4.251, 1.66, 5.903], [5.226, 9.08, 10.228], [1.286, 2.129, 10.018], [8.688, 9.422, 13.544], [6.706, 8.83, 6.361], [8.045, 3.649, 6.057], [3.99, 10.206, 10.453], [7.4, 1.043, 12.63], [3.29, 5.213, 6.019], [8.732, 0.352, 18.151], [2.148, 4.168, 14.475], [5.325, 6.591, 9.439], [5.222, 3.185, 15.777], [5.243, 3.904, 9.26], [8.146, 1.064, 15.143], [7.773, 8.2, 9.807], [1.117, 7.121, 7.07], [8.012, 1.397, 11.178], [1.428, 1.684, 5.476], [7.371, 4.934, 5.229], [9.78, 4.975, 8.322], [3.503, 4.112, 13.473], [6.162, 5.963, 5.718], [6.855, 2.518, 6.08], [9.676, 9.382, 6.624], [8.59, 4.231, 7.497], [10.389, 1.69, 6.044], [6.163, 8.044, 9.368], [3.717, 4.89, 7.55], [0.492, 8.458, 6.379], [6.877, 5.295, 17.198], [9.374, 4.99, 9.902], [5.47, 2.293, 9.51], [7.65, 0.077, 13.949], [3.519, 9.162, 23.799], [0.155, 4.906, 14.318], [3.667, 2.832, 19.662], [6.974, 2.799, 19.539], [1.77, 2.762, 23.369], [1.771, 8.011, 23.367], [0.029, 4.335, 18.402], [7.022, 6.721, 23.736], [8.757, 4.157, 14.569], [3.519, 5.347, 22.268], [5.27, 8.01, 23.368], [3.647, 8.136, 19.791], [0.213, 4.263, 16.278], [3.747, 8.664, 14.413], [10.49, 8.106, 19.83], [0.024, 0.097, 22.268], [1.766, 5.635, 18.243], [10.333, 5.612, 20.001], [0.018, 3.912, 23.792], [5.269, 9.477, 21.979], [1.776, 1.72, 19.655], [5.364, 1.733, 19.736], [5.353, 6.876, 19.672], [0.004, 9.544, 18.412], [8.898, 2.686, 15.908], [7.011, 5.738, 20.232], [0.021, 6.723, 23.735], [3.521, 1.472, 23.741], [1.771, 4.226, 21.977], [7.038, 9.615, 18.484], [3.535, 9.64, 18.47], [8.772, 9.481, 21.975], [1.772, 1.499, 21.787], [8.773, 6.752, 21.781], [8.77, 2.76, 23.362], [0.021, 9.164, 23.793], [8.723, 1.796, 19.601], [7.017, 3.91, 23.788], [5.267, 1.498, 21.781], [7.021, 1.471, 23.732], [8.647, 6.912, 19.616], [1.798, 7.067, 19.629], [5.27, 6.749, 21.784], [9.086, 2.928, 17.854], [5.268, 2.76, 23.362], [8.77, 4.229, 21.974], [8.776, 1.501, 21.779], [0.02, 5.346, 22.267], [1.773, 6.748, 21.784], [7.02, 0.094, 22.266], [0.066, 0.309, 20.056], [3.52, 3.913, 23.795], [7.052, 0.311, 20.151], [7.019, 5.346, 22.267], [3.52, 0.095, 22.273], [8.713, 8.368, 18.07], [6.933, 8.19, 19.87], [5.477, 5.504, 18.075], [3.603, 5.654, 20.12], [3.468, 0.306, 20.138], [1.773, 9.475, 21.975], [8.772, 8.013, 23.364], [5.286, 0.419, 18.204], [3.52, 6.721, 23.739], [0.02, 1.471, 23.739], [5.268, 4.227, 21.973], [5.34, 8.452, 17.717], [7.021, 9.162, 23.792], [0.012, 2.882, 19.896], [0.995, 0.412, 13.298], [5.335, 1.723, 15.266], [1.82, 0.427, 18.122], [3.571, 5.412, 12.593], [1.808, 8.469, 18.111], [6.869, 5.274, 13.78], [1.966, 2.901, 16.148], [6.669, 3.748, 16.453], [5.6, 8.067, 15.331], [6.81, 6.241, 15.884], [7.932, 4.813, 12.019], [0.126, 8.746, 13.472], [4.184, 0.38, 13.99], [1.717, 3.144, 18.11], [0.459, 9.649, 15.52], [3.957, 7.591, 12.455], [0.222, 1.902, 15.372], [5.87, 7.073, 13.408], [1.254, 2.252, 12.035], [3.941, 3.497, 16.717], [0.03, 6.755, 14.141], [3.449, 4.446, 18.5], [6.239, 9.911, 14.397]]}, "structure_after_r2SCAN": {"cell_angstrom": [10.5, 10.5, 29.0], "elements": "O O O O O O O O O Si O O Si Si O Si Si Si O O O O O O O Si O O O O O Si O O O O O O O O O O Si Si Si O Si O O O Si O O O Si Si O O Si Si Si O Si O Si Si O O Si O Si Si O Hf O O Hf Hf Hf O O Hf Hf O O O O Hf O O O O Hf Hf Hf Hf Hf O O O O Hf Hf O O O Hf O Hf O O O Hf Hf O O Hf O O Hf O Hf O O O Hf Hf O O O O O O Hf O O O O O O O O O O O O Y Sc O Y O O Y Y O O Y O O Y O O Sc O", "tags": "01101110110101000101001000100111001000011100110111111101000100000100111121112212122111121122111111222112222212221121222222121221111122122212111111111111111111111111", "positions_angstrom": [[2.528, 2.356, 7.743], [2.618, 9.752, 9.596], [8.695, 0.085, 10.532], [9.384, 2.866, 5.47], [3.278, 2.714, 12.786], [0.046, 4.322, 12.269], [9.182, 2.557, 11.251], [5.701, 1.542, 8.129], [4.887, 4.285, 14.332], [1.707, 8.364, 9.782], [9.777, 0.232, 5.74], [2.173, 7.655, 11.118], [1.121, 2.605, 8.517], [0.986, 0.682, 14.933], [4.651, 5.591, 5.201], [5.046, 5.304, 8.355], [5.757, 1.38, 6.516], [9.081, 9.244, 9.684], [10.267, 6.33, 7.556], [2.478, 1.17, 15.362], [6.161, 8.542, 7.858], [0.676, 4.146, 8.361], [3.724, 10.064, 11.994], [8.3, 8.687, 6.189], [2.06, 7.514, 8.341], [2.782, 2.344, 6.125], [4.342, 1.312, 10.175], [6.246, 7.569, 5.415], [6.214, 5.723, 7.323], [8.254, 5.661, 17.868], [0.051, 8.64, 10.148], [9.172, 4.242, 11.314], [2.756, 3.814, 5.437], [6.211, 10.37, 6.041], [6.845, 2.137, 10.301], [10.495, 1.789, 7.676], [9.468, 9.701, 8.195], [2.093, 6.323, 6.032], [4.251, 1.66, 5.903], [5.185, 9.099, 10.203], [1.272, 2.132, 10.022], [8.618, 9.521, 13.552], [6.706, 8.83, 6.361], [8.045, 3.649, 6.057], [3.957, 10.237, 10.422], [7.321, 1.08, 12.574], [3.29, 5.213, 6.019], [8.659, 0.521, 18.014], [2.119, 4.325, 14.367], [5.325, 6.599, 9.429], [5.172, 3.317, 15.683], [5.242, 3.913, 9.255], [8.091, 1.213, 15.068], [7.753, 8.23, 9.82], [1.117, 7.121, 7.07], [7.995, 1.418, 11.15], [1.428, 1.684, 5.476], [7.371, 4.934, 5.229], [9.78, 4.975, 8.322], [3.474, 4.221, 13.379], [6.162, 5.963, 5.718], [6.855, 2.518, 6.08], [9.676, 9.382, 6.624], [8.59, 4.231, 7.497], [10.389, 1.69, 6.044], [6.145, 8.059, 9.371], [3.717, 4.89, 7.55], [0.492, 8.458, 6.379], [6.819, 5.418, 17.101], [9.357, 5.013, 9.884], [5.46, 2.307, 9.496], [7.574, 0.178, 13.932], [3.447, 9.36, 23.668], [0.11, 5.032, 14.254], [3.61, 3.01, 19.549], [6.905, 2.965, 19.372], [1.698, 2.959, 23.237], [1.699, 8.208, 23.235], [-0.029, 4.504, 18.308], [6.95, 6.919, 23.604], [8.705, 4.323, 14.495], [3.447, 5.544, 22.137], [5.198, 8.207, 23.236], [3.57, 8.324, 19.682], [0.187, 4.407, 16.181], [3.672, 8.758, 14.387], [10.422, 8.294, 19.674], [-0.048, 0.294, 22.136], [1.704, 5.804, 18.12], [10.274, 5.806, 19.878], [-0.054, 4.11, 23.661], [5.197, 9.674, 21.848], [1.705, 1.89, 19.538], [5.301, 1.903, 19.605], [5.285, 7.064, 19.542], [-0.062, 9.72, 18.248], [8.846, 2.839, 15.808], [6.938, 5.929, 20.095], [-0.051, 6.92, 23.604], [3.449, 1.67, 23.61], [1.699, 4.424, 21.846], [6.974, 9.789, 18.36], [3.459, 9.809, 18.36], [8.7, 9.678, 21.844], [1.7, 1.697, 21.656], [8.701, 6.949, 21.649], [8.698, 2.957, 23.23], [-0.051, 9.362, 23.661], [8.661, 1.961, 19.477], [6.945, 4.108, 23.657], [5.195, 1.695, 21.65], [6.949, 1.668, 23.6], [8.582, 7.095, 19.482], [1.726, 7.247, 19.493], [5.198, 6.946, 21.652], [9.05, 3.083, 17.737], [5.196, 2.958, 23.231], [8.698, 4.427, 21.842], [8.704, 1.698, 21.648], [-0.052, 5.543, 22.135], [1.701, 6.946, 21.652], [6.948, 0.292, 22.135], [-0.017, 0.498, 19.914], [3.448, 4.111, 23.663], [6.986, 0.496, 20.018], [6.947, 5.544, 22.135], [3.448, 0.293, 22.141], [8.635, 8.53, 17.923], [6.873, 8.376, 19.745], [5.418, 5.661, 17.955], [3.54, 5.844, 19.987], [3.394, 0.49, 20.007], [1.701, 9.672, 21.844], [8.7, 8.21, 23.232], [5.212, 0.578, 18.076], [3.448, 6.919, 23.607], [-0.052, 1.669, 23.607], [5.196, 4.425, 21.841], [5.265, 8.586, 17.628], [6.949, 9.36, 23.66], [-0.055, 3.074, 19.794], [1.012, 0.464, 13.292], [5.276, 1.862, 15.15], [1.741, 0.6, 18.003], [3.596, 5.488, 12.46], [1.753, 8.632, 17.969], [6.803, 5.415, 13.679], [1.924, 3.075, 16.063], [6.615, 3.865, 16.366], [5.523, 8.167, 15.309], [6.754, 6.353, 15.782], [7.856, 4.827, 11.946], [0.053, 8.876, 13.55], [4.112, 0.483, 13.947], [1.662, 3.315, 18.012], [0.349, 9.869, 15.586], [3.92, 7.69, 12.43], [0.184, 2.097, 15.192], [5.843, 7.23, 13.337], [1.209, 2.326, 12.037], [3.892, 3.636, 16.618], [-0.024, 6.878, 14.119], [3.389, 4.618, 18.397], [6.171, 10.021, 14.408]]}, "run_times": ["melt and quench of 2 cells with the learned potential PET-MAD, 64 runs (164 atoms): 2,374 to 6,176 s each on 4 vCPUs (AMD EPYC, Intel Xeon).", "r²SCAN relaxation, 128 runs (164 atoms): 116 to 1,543 s each on 16 vCPUs (AMD EPYC, Intel Xeon).", "HSE06 single point, 4 runs (164 atoms): 417 to 856 s each on 16 vCPUs (AMD EPYC, Intel Xeon)."]}